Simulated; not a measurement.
{"formula": "MgVFe4", "space_group": "F-43m", "property": "magnetic moments under pressure", "method": {"name": "r²SCAN, from cells of slightly less and more volume with the shape and atoms relaxed, at 0 K", "program": "dft", "known_error": "In our tests of r²SCAN on three strongly magnetic metals, the net moment's fall with pressure was within 12% of the measured one in two of them, but three times too small in YFe₂, and in 29 crystals whose d ln m/d ln V was 1 or more, another meta-GGA found no magnetic order in half, and typically differed by a factor of two in the rest."}, "notes": ["The remaining notes are on the crystal's structure and ground state.", "r²SCAN puts the magnetic metals Cr, Fe and Co too low in energy beside many of their compounds, so one that has been made can seem unstable, most of all where that element is among its competing phases.", "r²SCAN can give a metal moments that are too large, or that the real one lacks, and can choose the wrong order."], "values": {"log_moment_slope_with_log_volume": 0.9, "hydrostatic_bulk_modulus_GPa": 119}, "structure": {"cell": {"a": 6.852}, "sites": [["Mg", "4a", 0, 0, 0], ["V", "4c", 0.25, 0.25, 0.25], ["Fe", "16e", 0.6258, 0.6258, 0.6258]], "relaxed_in": "r²SCAN", "starting_structure": "a calculated one from the Alexandria database"}, "ground_state": {"method": "r²SCAN", "program": "dft", "energy_above_hull_meV_per_atom": 116, "magnetic_order": "ferrimagnetic"}, "notes_on_the_results": {"notes": ["With 2% less and more volume (steps of 0.02 in ln V), and the shape and atoms relaxed, in the same magnetic order, the pressure changes by +2.47 and −2.28 GPa, which is a bulk modulus of 119 GPa.", "The integral of the spin density's size, which is 2.34 μB per atom, changes by −1.84% when squeezed and by +1.75% when stretched, so d ln m/d ln V is 0.90. The net moment changes by −0.067 and +0.061 μB per formula unit."]}, "run_times": {"this_property": ["r²SCAN relaxation in a fixed cell, 3 runs (6 atoms, 10×10×10 k-mesh, spin-polarised, 3 steps): 10 to 14 s each on 16 vCPUs (Intel Xeon), summing to 35 s."]}}